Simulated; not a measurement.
{"formula": "La2S3", "space_group": "P2_1/m", "property": "band gap", "method": {"name": "HSE06, without phonons or spin–orbit coupling, but for the values that name the coupling", "program": "dft", "known_error": "In our tests on 150 semiconductors to which it gave 1 to 4 eV, HSE06 missed the measured gap by 0.3 eV on average, and was up to about 1 eV too narrow in ionic ones."}, "structure": {"cell": {"a": 11.457, "b": 4.194, "c": 11.813, "beta": 107.46}, "sites": [["La", "2e", 0.0471, 0.25, 0.188], ["La", "2e", 0.1625, 0.25, 0.5834], ["La", "2e", 0.4335, 0.25, 0.3295], ["La", "2e", 0.6831, 0.25, 0.0075], ["S", "2e", 0.1109, 0.25, 0.9591], ["S", "2e", 0.4027, 0.25, 0.5638], ["S", "2e", 0.4756, 0.25, 0.109], ["S", "2e", 0.7444, 0.25, 0.7791], ["S", "2e", 0.8133, 0.25, 0.2535], ["S", "2e", 0.9171, 0.25, 0.5999]], "relaxed_in": "r²SCAN+rVV10", "starting_structure": "a calculated one from the Open Quantum Materials Database"}, "values": {"band_gap_eV": 2.01, "gap_type": "direct", "valence_top_at": "Γ", "conduction_bottom_at": "Γ", "least_direct_gap_eV": 2.01, "band_gap_with_spin_orbit_eV": 2.01}, "measured": ["Measured on La2S3 (phase not stated): band gap 2.77 eV.", "Measured on La2S3 (phase not stated): band gap 2.8 eV.", "Measured on La2S3 (γ, Th3P4-defect structure, I-43d): optical gap 2.8 eV.", "Measured on La2S3 (γ, Th3P4-defect structure, I-43d): optical gap 2.9 eV."], "ground_state": {"method": "r²SCAN+rVV10", "program": "dft", "energy_above_hull_meV_per_atom": 53, "band_gap_eV": 1.53, "magnetic_order": "none"}, "notes_on_the_results": {"notes": ["Spin–orbit coupling doesn't change the gap in r²SCAN on this structure, and so is taken not to change HSE06's.", "The remaining notes are on the crystal's structure and ground state.", "The crystal lies 53 meV per atom above another structure of this formula, a measured one (COD 1527122) in space group Pnma."]}, "run_times": {"this_property": ["HSE06 single point with band energies (20 atoms, 18 k-points, bands at 3 k-points): 37 s on 16 vCPUs (Intel Xeon).", "r²SCAN single point (20 atoms, 18 k-points): 21 s on 4 vCPUs (Intel Xeon).", "r²SCAN single point (20 atoms, 84 k-points): 15 s on 16 vCPUs (Intel Xeon).", "r²SCAN single point with band energies (20 atoms, 18 k-points, bands at 66 k-points): 26 s on 16 vCPUs (Intel Xeon).", "r²SCAN single point with band energies (20 atoms, 18 k-points, bands at 5 k-points): 38 s on 4 vCPUs (Intel Xeon).", "r²SCAN+SOC single point with band energies (20 atoms, 18 k-points, with a search for the band edges over many further k-points): 53 s on 16 vCPUs (Intel Xeon).", "Together these used 39 vCPU-minutes.", "Of these, the runs added for a study of the band edges with spin–orbit coupling (methods run: r²SCAN, r²SCAN+SOC) used 29 vCPU-minutes.", "A calculation may also rest on runs that weren't added for it."]}}